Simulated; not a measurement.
{"series": "H₂O splitting across Sn–O in amorphous films", "what_changes": "the film", "about": "These values are gathered from the members' own records, and the series may have further members that aren't given here. A pair of members is compared in the methods that have both. The methods disagree on it if two put it in opposite orders, each by more than any stated margin, and it's otherwise too close to tell if one is within that margin. Signs are counted likewise. A percentage is null where the mean size is within the margin. Agreement between methods doesn't show that they're right.", "quantities": [{"quantity": "the lowest top over the free gas, in eV", "methods_and_checks": ["Plane-wave PAW DFT in VASP 6.6.1, at Γ, in periodic amorphous cells with no surface, which a learned potential quenched or annealed and DFT relaxed. The learned potential PET-MAD searched the bonds, and r²SCAN+rVV10 repeated a few. The other methods are single points at its structures. A molecule H–Y splits across a bond M–X, to give M–Y and X–H. It reacts, with no second one to help it, and energies have no zero-point term. A top is a path's highest saddle, and its barrier counts from the lowest minimum found before it, inside the film. A lowest value is among the few bonds that DFT repeated, and a typical one is a mean over about three near the potential's median. Energies over the free gas include the strain of making room in a cell of fixed volume, which a surface would spare, and which can outweigh the bonds' own energies in a dense film or for a large molecule. At a metal, Y usually ends among several cations, of which M is only one and needn't be the nearest, so a film's different bonds can give much the same products. In a silicate X may have no second Si, so that the reaction there cuts no bridge between two Si. These reactions missed our thin check against measurements: the lowest energies of reaction were about 1.1 eV (530%) too low, the measured ones lay between our lowest and typical ones, and one of three orders was wrong. In small molecules all four functionals put such tops about 0.2 eV (15%) under CCSD(T)'s, so their agreement doesn't bound the error. A typical value is also unsure by about 0.2 eV (11 to 27%), from the choice of bonds. In films with a metal, a harder search moved values by up to 0.4 eV (about half their size), and a large molecule's typical ones by far more."], "members": [{"member": "amorphous SnO₂", "note": "By the potential, the molecule splits at another bond first at 4 of 24 random bonds, so it may have easier ways to react. M and X stay bonded.", "r²SCAN+rVV10": -0.77, "r²SCAN": -0.5, "rev-vdW-DF2": -0.32, "PBE0-D3(BJ)": -0.78}, {"member": "amorphous ZnSnO₃", "note": "Of the 5 bonds studied, the molecule falls apart with no barrier once it's put there at 1 and falls apart from a start with the bond already open at 1. The lowest start from which it falls apart lies about 1.6 eV over the free gas, in r²SCAN+rVV10. M and X stay bonded.", "r²SCAN+rVV10": 0.23, "r²SCAN": 0.51, "rev-vdW-DF2": 0.54, "PBE0-D3(BJ)": 0.31}], "agreement": {"margin": 0.1, "all methods": {"on_each_member's_sign": {"agree": 2, "disagree": 0}, "on_each_pair's_order": {"agree": 1, "disagree": 0}}, "r²SCAN against r²SCAN+rVV10": {"on_each_member's_sign": {"agree": 2, "disagree": 0}, "on_each_pair's_order": {"agree": 1, "disagree": 0}, "mean_difference": 0.275, "mean_absolute_difference_as_percent_of_the_mean_size": 55.0, "mean_absolute_difference_in_changes_between_members_as_percent_of_their_mean_size": 1.0}, "rev-vdW-DF2 against r²SCAN+rVV10": {"on_each_member's_sign": {"agree": 2, "disagree": 0}, "on_each_pair's_order": {"agree": 1, "disagree": 0}, "mean_difference": 0.38, "mean_absolute_difference_as_percent_of_the_mean_size": 76.0, "mean_absolute_difference_in_changes_between_members_as_percent_of_their_mean_size": 14.0}, "PBE0-D3(BJ) against r²SCAN+rVV10": {"on_each_member's_sign": {"agree": 2, "disagree": 0}, "on_each_pair's_order": {"agree": 1, "disagree": 0}, "mean_difference": 0.035, "mean_absolute_difference_as_percent_of_the_mean_size": 9.0, "mean_absolute_difference_in_changes_between_members_as_percent_of_their_mean_size": 9.0}}}, {"quantity": "the barrier at the bond with the lowest top, in eV", "methods_and_checks": ["Plane-wave PAW DFT in VASP 6.6.1, at Γ, in periodic amorphous cells with no surface, which a learned potential quenched or annealed and DFT relaxed. The learned potential PET-MAD searched the bonds, and r²SCAN+rVV10 repeated a few. The other methods are single points at its structures. A molecule H–Y splits across a bond M–X, to give M–Y and X–H. It reacts, with no second one to help it, and energies have no zero-point term. A top is a path's highest saddle, and its barrier counts from the lowest minimum found before it, inside the film. A lowest value is among the few bonds that DFT repeated, and a typical one is a mean over about three near the potential's median. Energies over the free gas include the strain of making room in a cell of fixed volume, which a surface would spare, and which can outweigh the bonds' own energies in a dense film or for a large molecule. At a metal, Y usually ends among several cations, of which M is only one and needn't be the nearest, so a film's different bonds can give much the same products. In a silicate X may have no second Si, so that the reaction there cuts no bridge between two Si. These reactions missed our thin check against measurements: the lowest energies of reaction were about 1.1 eV (530%) too low, the measured ones lay between our lowest and typical ones, and one of three orders was wrong. In small molecules all four functionals put such tops about 0.2 eV (15%) under CCSD(T)'s, so their agreement doesn't bound the error. A typical value is also unsure by about 0.2 eV (11 to 27%), from the choice of bonds. In films with a metal, a harder search moved values by up to 0.4 eV (about half their size), and a large molecule's typical ones by far more."], "members": [{"member": "amorphous SnO₂", "note": "By the potential, the molecule splits at another bond first at 4 of 24 random bonds, so it may have easier ways to react. M and X stay bonded.", "r²SCAN+rVV10": 0.03, "r²SCAN": 0.03, "rev-vdW-DF2": 0.02, "PBE0-D3(BJ)": 0.05}, {"member": "amorphous ZnSnO₃", "note": "Of the 5 bonds studied, the molecule falls apart with no barrier once it's put there at 1 and falls apart from a start with the bond already open at 1. M and X stay bonded.", "r²SCAN+rVV10": 0.76, "r²SCAN": 0.76, "rev-vdW-DF2": 0.71, "PBE0-D3(BJ)": 0.77}], "agreement": {"margin": 0.1, "all methods": {"on_each_member's_sign": {"agree": 1, "disagree": 0, "too_close_to_tell": 1}, "on_each_pair's_order": {"agree": 1, "disagree": 0}}, "r²SCAN against r²SCAN+rVV10": {"on_each_member's_sign": {"agree": 1, "disagree": 0, "too_close_to_tell": 1}, "on_each_pair's_order": {"agree": 1, "disagree": 0}, "mean_difference": 0.0, "mean_absolute_difference_as_percent_of_the_mean_size": 0.0, "mean_absolute_difference_in_changes_between_members_as_percent_of_their_mean_size": 0.0}, "rev-vdW-DF2 against r²SCAN+rVV10": {"on_each_member's_sign": {"agree": 1, "disagree": 0, "too_close_to_tell": 1}, "on_each_pair's_order": {"agree": 1, "disagree": 0}, "mean_difference": -0.03, "mean_absolute_difference_as_percent_of_the_mean_size": 7.6, "mean_absolute_difference_in_changes_between_members_as_percent_of_their_mean_size": 5.5}, "PBE0-D3(BJ) against r²SCAN+rVV10": {"on_each_member's_sign": {"agree": 1, "disagree": 0, "too_close_to_tell": 1}, "on_each_pair's_order": {"agree": 1, "disagree": 0}, "mean_difference": 0.015, "mean_absolute_difference_as_percent_of_the_mean_size": 3.8, "mean_absolute_difference_in_changes_between_members_as_percent_of_their_mean_size": 1.4}}}, {"quantity": "the lowest energy of reaction, in eV", "methods_and_checks": ["Plane-wave PAW DFT in VASP 6.6.1, at Γ, in periodic amorphous cells with no surface, which a learned potential quenched or annealed and DFT relaxed. The learned potential PET-MAD searched the bonds, and r²SCAN+rVV10 repeated a few. The other methods are single points at its structures. A molecule H–Y splits across a bond M–X, to give M–Y and X–H. It reacts, with no second one to help it, and energies have no zero-point term. A top is a path's highest saddle, and its barrier counts from the lowest minimum found before it, inside the film. A lowest value is among the few bonds that DFT repeated, and a typical one is a mean over about three near the potential's median. Energies over the free gas include the strain of making room in a cell of fixed volume, which a surface would spare, and which can outweigh the bonds' own energies in a dense film or for a large molecule. At a metal, Y usually ends among several cations, of which M is only one and needn't be the nearest, so a film's different bonds can give much the same products. In a silicate X may have no second Si, so that the reaction there cuts no bridge between two Si. These reactions missed our thin check against measurements: the lowest energies of reaction were about 1.1 eV (530%) too low, the measured ones lay between our lowest and typical ones, and one of three orders was wrong. In small molecules all four functionals put such tops about 0.2 eV (15%) under CCSD(T)'s, so their agreement doesn't bound the error. A typical value is also unsure by about 0.2 eV (11 to 27%), from the choice of bonds. In films with a metal, a harder search moved values by up to 0.4 eV (about half their size), and a large molecule's typical ones by far more."], "members": [{"member": "amorphous SnO₂", "note": "M and X stay bonded.", "r²SCAN+rVV10": -1.64, "r²SCAN": -1.38, "rev-vdW-DF2": -1.15, "PBE0-D3(BJ)": -1.65}, {"member": "amorphous ZnSnO₃", "note": "M and X stay bonded.", "r²SCAN+rVV10": -0.42, "r²SCAN": -0.1, "rev-vdW-DF2": -0.21, "PBE0-D3(BJ)": -0.15}], "agreement": {"margin": 0.1, "all methods": {"on_each_member's_sign": {"agree": 1, "disagree": 0, "too_close_to_tell": 1}, "on_each_pair's_order": {"agree": 1, "disagree": 0}}, "r²SCAN against r²SCAN+rVV10": {"on_each_member's_sign": {"agree": 1, "disagree": 0, "too_close_to_tell": 1}, "on_each_pair's_order": {"agree": 1, "disagree": 0}, "mean_difference": 0.29, "mean_absolute_difference_as_percent_of_the_mean_size": 28.2, "mean_absolute_difference_in_changes_between_members_as_percent_of_their_mean_size": 4.9}, "rev-vdW-DF2 against r²SCAN+rVV10": {"on_each_member's_sign": {"agree": 2, "disagree": 0}, "on_each_pair's_order": {"agree": 1, "disagree": 0}, "mean_difference": 0.35, "mean_absolute_difference_as_percent_of_the_mean_size": 34.0, "mean_absolute_difference_in_changes_between_members_as_percent_of_their_mean_size": 23.0}, "PBE0-D3(BJ) against r²SCAN+rVV10": {"on_each_member's_sign": {"agree": 2, "disagree": 0}, "on_each_pair's_order": {"agree": 1, "disagree": 0}, "mean_difference": 0.13, "mean_absolute_difference_as_percent_of_the_mean_size": 13.6, "mean_absolute_difference_in_changes_between_members_as_percent_of_their_mean_size": 23.0}}}, {"quantity": "a typical energy of reaction, in eV", "methods_and_checks": ["Plane-wave PAW DFT in VASP 6.6.1, at Γ, in periodic amorphous cells with no surface, which a learned potential quenched or annealed and DFT relaxed. The learned potential PET-MAD searched the bonds, and r²SCAN+rVV10 repeated a few. The other methods are single points at its structures. A molecule H–Y splits across a bond M–X, to give M–Y and X–H. It reacts, with no second one to help it, and energies have no zero-point term. A top is a path's highest saddle, and its barrier counts from the lowest minimum found before it, inside the film. A lowest value is among the few bonds that DFT repeated, and a typical one is a mean over about three near the potential's median. Energies over the free gas include the strain of making room in a cell of fixed volume, which a surface would spare, and which can outweigh the bonds' own energies in a dense film or for a large molecule. At a metal, Y usually ends among several cations, of which M is only one and needn't be the nearest, so a film's different bonds can give much the same products. In a silicate X may have no second Si, so that the reaction there cuts no bridge between two Si. These reactions missed our thin check against measurements: the lowest energies of reaction were about 1.1 eV (530%) too low, the measured ones lay between our lowest and typical ones, and one of three orders was wrong. In small molecules all four functionals put such tops about 0.2 eV (15%) under CCSD(T)'s, so their agreement doesn't bound the error. A typical value is also unsure by about 0.2 eV (11 to 27%), from the choice of bonds. In films with a metal, a harder search moved values by up to 0.4 eV (about half their size), and a large molecule's typical ones by far more."], "members": [{"member": "amorphous SnO₂", "note": "It's over 3 bonds. The potential found a path of this reaction's own at only 8 of 24 random bonds. M and X stay bonded at 2 of them. A doubt at one of them: With the gas taken from the path's start, the film relaxes to a form 0.40 eV over its first, so energies over the bare film may be too high by as much, and the barrier off by as much.", "r²SCAN+rVV10": 0.68, "r²SCAN": 0.97, "rev-vdW-DF2": 1.05, "PBE0-D3(BJ)": 0.7}, {"member": "amorphous ZnSnO₃", "note": "It's over 2 bonds. The potential found a path of this reaction's own at only 9 of 16 random bonds. M and X stay bonded at 2 of them.", "r²SCAN+rVV10": 0.85, "r²SCAN": 1.15, "rev-vdW-DF2": 1.09, "PBE0-D3(BJ)": 1.09}], "agreement": {"margin": 0.1, "all methods": {"on_each_member's_sign": {"agree": 2, "disagree": 0}, "on_each_pair's_order": {"agree": 0, "disagree": 0, "too_close_to_tell": 1}}, "r²SCAN against r²SCAN+rVV10": {"on_each_member's_sign": {"agree": 2, "disagree": 0}, "on_each_pair's_order": {"agree": 1, "disagree": 0}, "mean_difference": 0.295, "mean_absolute_difference_as_percent_of_the_mean_size": 38.6, "mean_absolute_difference_in_changes_between_members_as_percent_of_their_mean_size": 5.9}, "rev-vdW-DF2 against r²SCAN+rVV10": {"on_each_member's_sign": {"agree": 2, "disagree": 0}, "on_each_pair's_order": {"agree": 0, "disagree": 0, "too_close_to_tell": 1}, "mean_difference": 0.305, "mean_absolute_difference_as_percent_of_the_mean_size": 39.9, "mean_absolute_difference_in_changes_between_members_as_percent_of_their_mean_size": 76.5}, "PBE0-D3(BJ) against r²SCAN+rVV10": {"on_each_member's_sign": {"agree": 2, "disagree": 0}, "on_each_pair's_order": {"agree": 1, "disagree": 0}, "mean_difference": 0.13, "mean_absolute_difference_as_percent_of_the_mean_size": 17.0, "mean_absolute_difference_in_changes_between_members_as_percent_of_their_mean_size": 129.4}}}]}